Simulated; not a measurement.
{"formula": "AlGeTe", "space_group": "R-3m", "property": "spin–orbit splittings at the band edges", "method": {"name": "r²SCAN with spin–orbit coupling", "program": "dft", "known_error": "In our tests on 11 semiconductors with no atom heavier than tellurium, r²SCAN's split-off energies were typically 5% under the measured ones (in Carrier and Wei, arXiv:cond-mat/0403409), while its gaps are usually too narrow, and its spin splittings have had only one test against measurement (Sakano et al., arXiv:1205.3005)."}, "notes": ["The bands, and so the gap, were made self-consistent with spin–orbit coupling, with no atom moved.", "The crystal has an inversion, which with time reversal keeps every level twofold, so no band's spins are split.", "Coordinates of k are in the reciprocal axes of the conventional cell.", "The remaining notes are on the crystal's structure and ground state.", "Without spin–orbit coupling, a narrow gap in r²SCAN+rVV10 of a compound of Sb, Te, Hg or Tl can be too wide as well as too narrow."], "values": {"r²SCAN_gap_without_the_coupling_eV": 0.9, "r²SCAN_gap_with_the_coupling_eV": 0.85, "valence_top_at": "zone-boundary point k = (0, 0, 1.5)", "conduction_bottom_at": "zone-boundary point k = (0, 0, 1.5)", "valence_spin_splitting_meV": 0, "valence_spin_splitting_coefficient_α_eV_Å": 0, "conduction_spin_splitting_meV": 0, "conduction_spin_splitting_coefficient_α_eV_Å": 0}, "structure": {"cell": {"a": 4.055, "c": 35.526}, "sites": [["Al", "6c", 0, 0, 0.2472], ["Ge", "6c", 0, 0, 0.1782], ["Te", "6c", 0, 0, 0.3839]], "relaxed_in": "r²SCAN+rVV10", "starting_structure": "a calculated one, made by putting other elements into a structure from the Materials Project or the Crystallography Open Database and relaxing it with the learned potential PET-OMat"}, "ground_state": {"method": "r²SCAN+rVV10", "program": "dft", "energy_above_hull_meV_per_atom": 0, "magnetic_order": "none"}, "notes_on_the_results": {"notes": ["Without the coupling, the valence edge at the zone-boundary point k = (0, 0, 1.5) has three levels within 501 meV. With it, the second pair of levels there lies 459 meV lower than the first, and the third 674 meV lower. The closest fit to one threefold level has a split-off energy of 291 meV. That doesn't count as a value, since levels so far apart may be unrelated, and fit by chance.", "Without the coupling, the conduction edge isn't a threefold level that lies clear of the other bands, so it gets no split-off energy."]}, "run_times": {"this_property": ["r²SCAN single point, 2 runs (6 atoms): 5 s (64 k-points) and 9 s (338 k-points) on 4 vCPUs.", "r²SCAN single point with band energies, 2 runs (6 atoms, 128 k-points): 6 s (bands at 3 k-points) and 12 s (bands at 88 k-points) on 4 vCPUs (AMD EPYC).", "r²SCAN+SOC single point with band energies (6 atoms, 100 k-points, with a search for the band edges over many further k-points): 10 s on 16 vCPUs (AMD EPYC).", "Together these used 4.8 vCPU-minutes."]}}